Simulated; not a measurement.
{"formula": "VAuGa", "space_group": "P4/nmm", "property": "electric field gradients and quadrupole couplings", "method": {"name": "r²SCAN", "program": "dft", "known_error": "These runs use the DFT code's usual PAW data, as the ground state did."}, "notes": ["The gradients are for atoms at rest. Vzz is the tensor's principal value of largest size. A coupling is the size of eQVzz/h, for the isotope's tabulated quadrupole moment Q (Stone, IAEA, INDC(NDS)-0833, 2021).", "Spin–orbit coupling is left out, which can move the gradients at and beside Au. In our tests it moved some heavy elements' by next to nothing, and Bi's in Bi₂Se₃ by over half.", "The gradients are those of the magnetic state, whose order, uneven filling of the orbitals or slight distortion can give a site a gradient or an asymmetry that the structure's symmetry forbids. Where it makes a site's atoms differ, the largest is given. An NQR line leaves out the hyperfine field of that order, which would split it."], "caution": "Some of these results are doubtful; see the notes after them.", "structure": {"origin_choice": 2, "cell": {"a": 3.209, "c": 9.017}, "sites": [["V", "2c", 0.25, 0.25, 0.0664], ["Au", "2c", 0.25, 0.25, 0.3876], ["Ga", "2c", 0.25, 0.25, 0.7721]], "relaxed_in": "r²SCAN", "starting_structure": "a calculated one from the Alexandria database"}, "values": {"sites": {"V": {"Vzz_1e21_V_per_m2": 1.95, "asymmetry": 0.0, "isotope": "51V", "quadrupole_coupling_size_MHz": 2.45, "highest_NQR_line_MHz": 0.526}, "Au": {"Vzz_1e21_V_per_m2": -11.2, "asymmetry": 0.0, "Vzz_axis": "along c (towards a neighbouring V)", "isotope": "197Au", "quadrupole_coupling_size_MHz": 148, "highest_NQR_line_MHz": 74.1}, "Ga": {"Vzz_1e21_V_per_m2": -2.79, "asymmetry": 0.0, "isotope": "69Ga", "quadrupole_coupling_size_MHz": 11.5, "highest_NQR_line_MHz": 5.76}}}, "ground_state": {"method": "r²SCAN", "program": "dft", "energy_above_hull_meV_per_atom": 40, "magnetic_order": "antiferromagnetic"}, "notes_on_the_results": {"notes": ["By Löwdin's projections in the DFT code, Au's d orbitals hold 9.65 electrons, and dxy + dx²−y² − (dxz + dyz)/2 − dz² is 0.00, with z along the axis of Vzz. These counts move charge from anions to cations, so they compare only between sites with like neighbours, and to about 0.03 electron. A positive imbalance makes Vzz more positive, but uneven p orbitals, which aren't counted, often outweigh it.", "The gradient at Au is less sure than the known error says. Those of linear gold(I) were 11 to 38% too small, and those of square-planar gold(III) up to 1.9 mm/s off, most of all where the measured one is near zero.", "At V and Ga, a coarser mesh of k-points may change the gradient by up to a quarter, or by 0.04 × 10²¹ V/m² where it is small.", "The remaining notes are on the crystal's structure and ground state.", "Only some starts reach its moments, and DFT often gives such a metal moments that the real one lacks, so this one's may not be real.", "Against the structure on which the magnetic orders were first compared, the lowest one's relaxation strains the crystal by up to 1.2%."]}, "run_times": {"this_property": ["r²SCAN single point with electric field gradients (6 atoms, 4,056 k-points, spin-polarised): 5.5 min on 4 vCPUs (Intel Xeon).", "r²SCAN single point with electric field gradients on a coarser k-mesh as a check, 3 runs (6 atoms, 1,960 k-points, spin-polarised): 66 s to 1.8 min each on 4 vCPUs (Intel Xeon), summing to 4.4 min.", "r²SCAN search for the lowest filling of the orbitals with electric field gradients on a coarser k-mesh as a check (6 atoms, 1,960 k-points, spin-polarised): 4.1 min on 4 vCPUs (Intel Xeon).", "r²SCAN single point (6 atoms, 968 k-points, spin-polarised): 2.0 min on 4 vCPUs (AMD EPYC).", "Together these used 64 vCPU-minutes."]}}